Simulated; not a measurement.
{"title": "Electromigration barriers: the Si vacancy on NiSi(010)", "crystal": {"formula": "NiSi", "structure": "MnP type", "space group": "Pnma (62)", "r²SCAN conventional cell's edges in Å, and its angles": [5.111, 3.344, 5.57, 90.0, 90.0, 90.0]}, "face": "An ideal cut, bare and relaxed, with no search for a reconstruction or segregation. It has Ni and Si outermost.", "method": "Plane-wave PAW DFT, in a periodic slab of 192 atoms, 8.3 Å thick, with its lowest layers held, about 15 Å of vacuum and a dipole correction, at the perfect crystal's lattice at 0 K, with no spin–orbit coupling or zero-point energy. The learned potential PET-MAD proposed the starting structures, and gives none of the values. Structures and vibrations are r²SCAN's, without spin, with 0.25 eV of Gaussian smearing and k-points about 0.21 Å⁻¹ apart. Energies are single points on an interpolated mesh that is twice as fine, extrapolated from 0.15 eV of smearing to none, each with a search for lower electronic and magnetic states at 0.31 Å⁻¹. PBEsol and RPBE take those structures, scaled to their own volumes of the crystal. The smooth cutoff's middle is 480 eV in r²SCAN and 360 eV in the others. In our usual cell, of 96 sites, the defect came too near its own image, so the whole search was repeated in this wider one. Forms or routes that had seemed lower in a narrower cell were then tried in this one by DFT, where they fitted. The runs below include every cell's, and our tests of size began from the usual cells. The chemical potentials come from a bulk cell of 96 sites. The vibrations of form 3 and the saddle of hop 4 were run separately, in 81 minutes on an H100, and aren't among its listed runs.", "lab_check": "This method missed its lab check. The main method differed from 11 measured barriers of a metal's own adatom, on faces of Al, Cu, Ir, Rh and W, by 22% on average (9 too high), and gave no value for 1 more. Our limit for passing is 20%. Vacancies, formation energies and compounds' faces are unchecked.", "our_tests": "In r²SCAN, on pure metals, larger slabs moved 47 defects' easiest barriers on average by 5% of their mean size (0.29 eV at most, and 8 by over 10%), their formation energies by 10% (0.22 eV, and 22), and 39 activation energies by 4% (0.28 eV, and 7). Denser k-points moved barriers and activation energies by under 1% on average, and δD's prefactor by up to twofold. Compounds' faces weren't tested so. A search can miss a lower form or route. ", "about": "As this defect travels it carries 1 Si atom the other way. A migration barrier is the highest saddle of the lowest route found on which the defect advances without end, over the lowest form that has the same atoms, which needn't lie on that route. How much it carries depends on its number too, so the activation energy adds its formation energy, with atoms taken from or given to the bulk. That is an effective energy at 300 °C, with the chemical potentials that the bulk's single defects set at the exact composition. δD is its number per area in equilibrium, with its vibrations' entropy, times its diffusion coefficient and an atom's volume, on a terrace with no steps or thermal expansion. Neither δD nor the activation energy is given where it forms for under 0.15 eV in this slab, since a face with so cheap a defect wouldn't stay as it was cut. Rates are from classical harmonic transition-state theory, with the forms in equilibrium with each other, and are poor for barriers under about 0.15 eV. All methods use r²SCAN's vibrations of all the free atoms, in which any mode under 0.5 THz counts as that, but for a saddle's unstable one. Diffusion is that of a walk on the listed hops. A hop with no prefactor of its own takes that of r²SCAN's limiting one, and a form with no vibrations of its own takes the entropy of r²SCAN's lowest. The walk's count of parallel paths can be threefold off. The temperatures stand for a working chip, an accelerated test and the hottest step in making its wiring, at zero pressure. The current's force isn't calculated here. Lengths are in Å, volumes in Å³, charges in e and moments in μB. Bader charges are rough, and are left out where the program found their basins unstable. In r²SCAN the Si vacancy on (010) rests at 0 K as 2 × Si vacancy, Si on Ni's site and Ni adatom, which is 0.24 eV lower, and its barrier counts from there.", "search": {"about": "The potential tried hops of near atoms of either element into an empty site, and of two in a chain where one alone fell back. The defect had to stay within about 5 Å across, with at most three further misplaced atoms or empty sites, and no deeper than 1.6 Å. It sought no saddle over 7 eV. r²SCAN screened the likely hops by single points, and refined the lowest routes by climbing-image elastic bands.", "on the potential": {"forms": 33, "elastic bands": 154}, "in r²SCAN": {"single points": 43, "relaxations": 14, "elastic bands": 15}}, "effective formation energy of its lowest form, eV": {"r²SCAN": 0.62, "PBEsol": 0.69, "RPBE": 0.46, "spread": "0.23 eV, or 39% of their mean size"}, "supercell": [[10.2218, -11.1402, 0.0], [10.2218, 11.1402, 0.0], [0.0, 0.0, 23.0]], "top layers of the clean face, in r²SCAN": {"Si": {"mean Bader charge": 0.36}, "Ni": {"mean Bader charge": -0.46}}, "forms, with energies over each method's lowest": [{"form": 1, "energy, eV": {"r²SCAN": 0.0, "PBEsol": 0.08, "RPBE": 0.0}, "in r²SCAN": {"parts": [{"part": "Si vacancy", "site's depth under the top": 0.0, "neighbours": {"Ni": "1 at 2.16, 1 at 2.38, 1 at 2.44, 1 at 3.67", "Si": "1 at 2.52, 1 at 2.92"}, "neighbours in the perfect cell": {"Ni": "1 at 2.24, 1 at 2.27, 1 at 2.30, 1 at 2.39", "Si": "1 at 2.57"}, "neighbours' mean Bader charges": {"Ni": -0.51, "Si": 0.4}}, {"part": "Si vacancy", "site's depth under the top": 0.0, "neighbours": {"Si": "1 at 1.51, 1 at 2.39", "Ni": "1 at 2.35, 1 at 2.37, 1 at 2.38, 1 at 3.03"}, "neighbours in the perfect cell": {"Ni": "1 at 2.24, 1 at 2.27, 1 at 2.30, 1 at 2.39", "Si": "1 at 2.57"}, "neighbours' mean Bader charges": {"Si": 0.47, "Ni": -0.51}}, {"part": "Si on Ni's site", "site's depth under the top": 0.1, "neighbours": {"Ni": "1 at 2.20, 1 at 2.24, 1 at 2.50", "Si": "1 at 2.50, 1 at 2.71"}, "Bader charge": 0.3}, {"part": "Ni adatom", "height over the top": 0.38, "straight beneath": "no atom", "neighbours": {"Si": "2 at 2.19, 1 at 2.22, 1 at 2.25", "Ni": "2 at 2.56, 1 at 2.60"}, "Bader charge": -0.57}], "the parts' distances from each other, from an antisite's lattice site": [4.37, 2.27, 3.67, 2.24, 3.03, 2.03], "other atoms far off any site, with that distance": [["Si", 0.77]], "structure": {"elements, in order": "Si48Ni48Si47Ni48", "positions": [[11.1356, -6.0341, 6.5], [3.4692, 3.2491, 6.5], [11.8635, -8.8192, 8.172], [4.1971, 0.464, 8.172], [11.1356, -6.0341, 9.8441], [3.4692, 3.2491, 9.8441], [6.0247, -0.464, 6.5], [8.5801, -2.321, 6.5], [6.7526, -3.2491, 8.172], [9.308, -5.1061, 8.172], [6.0247, -0.464, 9.8441], [8.5801, -2.321, 9.8441], [6.0247, 5.1061, 6.5], [8.5801, 3.2491, 6.5], [6.7526, 2.321, 8.172], [9.308, 0.464, 8.172], [6.0247, 5.1061, 9.8441], [8.5801, 3.2491, 9.8441], [16.2465, -0.464, 6.5], [8.5801, 8.8192, 6.5], [16.9744, -3.2491, 8.172], [9.308, 6.0341, 8.172], [16.2465, -0.464, 9.8441], [8.5801, 8.8192, 9.8441], [11.1356, -0.464, 6.5], [13.6911, -2.321, 6.5], [11.8635, -3.2491, 8.172], [14.419, -5.1061, 8.172], [11.1356, -0.464, 9.8441], [13.6911, -2.321, 9.8441], [11.1356, 5.1061, 6.5], [13.6911, 3.2491, 6.5], [11.8635, 2.321, 8.172], [14.419, 0.464, 8.172], [11.1356, 5.1061, 9.8441], [13.6911, 3.2491, 9.8441], [0.9138, -0.464, 6.5], [3.4692, -2.321, 6.5], [11.8635, 7.8911, 8.172], [14.419, 6.0341, 8.172], [0.9138, -0.464, 9.8441], [3.4692, -2.321, 9.8441], [6.0247, -6.0341, 6.5], [8.5801, -7.8911, 6.5], [16.9744, 2.321, 8.172], [19.5299, 0.464, 8.172], [6.0247, -6.0341, 9.8441], [8.5801, -7.8911, 9.8441], [10.2611, -9.4074, 6.5], [2.5947, 1.0523, 6.5], [12.7381, -6.6224, 8.172], [10.1826, -7.3029, 8.172], [10.2611, -9.4074, 9.8441], [2.5947, 1.0523, 9.8441], [5.1501, -3.8373, 6.5], [7.7056, -4.5178, 6.5], [7.6271, -1.0523, 8.172], [5.0717, -1.7328, 8.172], [5.1501, -3.8373, 9.8441], [7.7056, -4.5178, 9.8441], [5.1501, 1.7328, 6.5], [7.7056, 1.0523, 6.5], [7.6271, 4.5178, 8.172], [5.0717, 3.8373, 8.172], [5.1501, 1.7328, 9.8441], [7.7056, 1.0523, 9.8441], [15.372, -3.8373, 6.5], [7.7056, 6.6224, 6.5], [17.849, -1.0523, 8.172], [15.2935, -1.7328, 8.172], [15.372, -3.8373, 9.8441], [7.7056, 6.6224, 9.8441], [10.2611, -3.8373, 6.5], [12.8165, -4.5178, 6.5], [12.7381, -1.0523, 8.172], [10.1826, -1.7328, 8.172], [10.2611, -3.8373, 9.8441], [12.8165, -4.5178, 9.8441], [10.2611, 1.7328, 6.5], [12.8165, 1.0523, 6.5], [12.7381, 4.5178, 8.172], [10.1826, 3.8373, 8.172], [10.2611, 1.7328, 9.8441], [12.8165, 1.0523, 9.8441], [10.2611, 7.3029, 6.5], [12.8165, 6.6224, 6.5], [2.5162, -1.0523, 8.172], [10.1826, 9.4074, 8.172], [10.2611, 7.3029, 9.8441], [12.8165, 6.6224, 9.8441], [15.372, 1.7328, 6.5], [17.9274, 1.0523, 6.5], [7.6271, -6.6224, 8.172], [15.2935, 3.8373, 8.172], [15.372, 1.7328, 9.8441], [17.9274, 1.0523, 9.8441], [11.834, -8.8341, 11.5411], [4.18, 0.4983, 11.5479], [11.1264, -6.0064, 13.1529], [3.4713, 3.2742, 13.2077], [4.1644, 0.2844, 14.7181], [6.7314, -3.2039, 11.4822], [9.2983, -5.148, 11.4912], [6.0567, -0.4168, 13.1871], [8.5783, -2.3357, 13.1468], [6.7737, -3.1998, 14.7297], [9.2974, -5.0987, 14.7447], [6.7487, 2.3074, 11.5325], [9.3137, 0.5088, 11.5533], [6.0099, 5.1172, 13.1408], [8.5778, 3.2939, 13.2023], [6.7492, 2.5238, 14.7946], [9.3372, 0.3199, 14.8061], [16.965, -3.2199, 11.474], [9.3152, 5.9819, 11.4723], [16.2626, -0.4569, 13.2114], [8.5706, 8.7677, 13.1266], [17.0199, -3.3272, 14.7734], [9.3032, 6.1164, 14.7947], [11.8564, -3.2158, 11.4871], [14.4149, -5.1466, 11.4767], [11.1646, -0.4306, 13.2106], [13.6815, -2.3648, 13.1438], [11.8697, -3.2931, 14.7819], [14.456, -5.0792, 14.8012], [11.8778, 2.3038, 11.558], [14.4081, 0.4714, 11.5249], [11.1316, 5.1289, 13.1929], [13.8071, 3.2986, 13.1471], [11.7917, 2.5439, 14.8851], [14.4804, 0.2228, 14.8519], [11.8732, 7.9168, 11.4963], [14.4267, 6.0154, 11.5127], [0.9056, -0.4796, 13.2035], [3.481, -2.4198, 13.1758], [11.9115, 7.801, 14.772], [15.873, 3.4164, 14.9013], [16.9956, 2.2857, 11.5547], [19.5154, 0.4781, 11.5314], [5.9375, -5.9828, 13.1371], [11.832, -8.603, 14.7549], [18.6791, 3.1764, 13.2907], [19.494, 0.2167, 14.7559], [12.7191, -6.6386, 11.4881], [10.1513, -7.324, 11.5254], [10.2139, -9.4398, 13.2685], [2.55, 1.0893, 13.235], [12.7042, -6.5192, 14.6988], [10.0832, -7.2239, 14.6659], [7.6288, -1.0156, 11.4919], [5.0593, -1.6862, 11.5018], [5.2026, -3.8471, 13.0983], [7.6905, -4.4942, 13.0769], [7.6144, -1.0892, 14.6868], [5.0663, -1.7655, 14.6265], [7.6099, 4.5015, 11.4769], [5.0567, 3.8134, 11.4909], [5.1377, 1.7483, 13.2288], [7.7172, 1.1136, 13.2435], [7.5781, 4.6361, 14.706], [5.0221, 3.9306, 14.7176], [17.8401, -1.0581, 11.4772], [15.2805, -1.7205, 11.5093], [15.3669, -3.8644, 13.0876], [7.6926, 6.6063, 13.0488], [17.7969, -1.1915, 14.6906], [15.2766, -1.8606, 14.6587], [12.7314, -1.0331, 11.5016], [10.1766, -1.697, 11.5083], [10.2508, -3.839, 13.0891], [12.8129, -4.5176, 13.0901], [12.7024, -1.1653, 14.7053], [10.1726, -1.7909, 14.6668], [12.7341, 4.5036, 11.5047], [10.1825, 3.816, 11.5107], [10.265, 1.7551, 13.2693], [12.8277, 1.078, 13.2464], [12.7827, 4.5659, 14.6172], [10.078, 3.9572, 14.7409], [2.5152, -1.0454, 11.5251], [10.1777, 9.4201, 11.4846], [10.2498, 7.2851, 13.0581], [12.823, 6.6034, 13.0704], [2.4523, -1.1571, 14.6645], [10.1622, 9.2652, 14.6726], [7.6105, -6.6518, 11.5302], [15.3109, 3.8095, 11.4767], [15.4164, 1.6833, 13.1527], [17.9677, 1.0044, 13.1824], [7.5023, -6.4915, 14.6228], [13.9836, 2.3277, 15.1674]]}}}, {"form": 2, "energy, eV": {"r²SCAN": 0.21, "PBEsol": 0.31, "RPBE": 0.23}, "in r²SCAN": {"parts": [{"part": "Si vacancy", "site's depth under the top": 0.0}, {"part": "Si vacancy", "site's depth under the top": 0.0}, {"part": "Si on Ni's site", "site's depth under the top": 0.1}, {"part": "Ni adatom", "height over the top": 0.25, "straight beneath": "no atom", "neighbours": {"Si": "1 at 2.18, 1 at 2.20, 2 at 2.22", "Ni": "1 at 2.54, 1 at 2.62, 1 at 2.73"}}], "the parts' distances from each other, from an antisite's lattice site": [4.37, 2.27, 3.54, 2.24, 2.98, 1.9], "other atoms far off any site, with that distance": [["Ni", 1.37], ["Si", 0.71]]}}, {"form": 3, "energy, eV": {"r²SCAN": 0.24, "PBEsol": 0.0, "RPBE": 0.13}, "in r²SCAN": {"parts": [{"part": "Si vacancy", "site's depth under the top": 0.0}], "other atoms far off any site, with that distance": [["Ni", 1.52], ["Ni", 0.76], ["Si", 0.72], ["Si", 0.64]], "its vibrations' entropy over form 1's, in k": 5.2, "its share of these defects at 300 °C": 0.58}}, {"form": 4, "energy, eV": {"r²SCAN": 0.3, "PBEsol": 0.08, "RPBE": 0.1}, "in r²SCAN": {"parts": [{"part": "Si vacancy", "site's depth under the top": 0.0}], "other atoms far off any site, with that distance": [["Ni", 0.7], ["Ni", 0.68], ["Si", 0.65]]}}, {"form": 5, "energy, eV": {"r²SCAN": 0.32, "PBEsol": 0.19, "RPBE": 0.17}, "in r²SCAN": {"parts": [{"part": "Si vacancy", "site's depth under the top": 0.0}], "other atoms far off any site, with that distance": [["Si", 0.92], ["Ni", 0.88], ["Si", 0.68], ["Ni", 0.6]]}}, {"form": 6, "energy, eV": {"r²SCAN": 0.35, "PBEsol": 0.23, "RPBE": 0.25}, "in r²SCAN": {"parts": [{"part": "Si vacancy", "site's depth under the top": 0.0}], "other atoms far off any site, with that distance": [["Si", 1.34], ["Ni", 1.27], ["Ni", 0.75], ["Si", 0.66]]}}, {"form": 7, "energy, eV": {"r²SCAN": 0.36, "PBEsol": 0.24, "RPBE": 0.24}, "in r²SCAN": {"parts": [{"part": "Si vacancy", "site's depth under the top": 0.0}], "other atoms far off any site, with that distance": [["Ni", 0.69]]}}, {"form": 8, "energy, eV": {"r²SCAN": 0.46, "PBEsol": 0.58, "RPBE": 0.4}, "in r²SCAN": {"parts": [{"part": "Si vacancy", "site's depth under the top": 0.0}, {"part": "Si vacancy", "site's depth under the top": 0.0}, {"part": "Si adatom", "height over the top": 0.4, "straight beneath": "no atom", "neighbours": {"Ni": "2 at 2.33, 1 at 2.45", "Si": "1 at 2.42, 1 at 2.44"}}], "the parts' distances from each other": [4.37, 3.29, 2.24], "other atoms far off any site, with that distance": [["Ni", 1.4], ["Ni", 1.03], ["Si", 0.96], ["Ni", 0.77]]}}, {"form": 9, "energy, eV": {"r²SCAN": 0.47, "PBEsol": 0.4, "RPBE": 0.33}, "in r²SCAN": {"parts": [{"part": "Si vacancy", "site's depth under the top": 0.0}, {"part": "Ni vacancy", "site's depth under the top": 0.1}, {"part": "Ni adatom", "height over the top": 0.4, "straight beneath": "no atom", "neighbours": {"Si": "1 at 2.16, 2 at 2.22", "Ni": "1 at 2.57, 1 at 2.61, 1 at 2.62"}}], "the parts' distances from each other": [2.24, 3.12, 2.09], "other atoms far off any site, with that distance": [["Ni", 0.74]]}}, {"form": 10, "energy, eV": {"r²SCAN": 0.52, "PBEsol": 0.32, "RPBE": 0.33}, "in r²SCAN": {"parts": [{"part": "Ni vacancy", "site's depth under the top": 0.1}, {"part": "Ni on Si's site", "site's depth under the top": 0.0}], "the parts' distances from each other, from an antisite's lattice site": [2.27], "other atoms far off any site, with that distance": [["Si", 1.05], ["Ni", 0.9], ["Si", 0.66], ["Si", 0.62]]}}, {"form": 11, "energy, eV": {"r²SCAN": 0.57, "PBEsol": 0.58, "RPBE": 0.36}, "in r²SCAN": {"parts": [{"part": "Si vacancy", "site's depth under the top": 0.0}, {"part": "Si vacancy", "site's depth under the top": 0.0}, {"part": "Si adatom", "height over the top": 0.66, "straight beneath": "no atom", "neighbours": {"Si": "1 at 2.32, 1 at 2.43, 1 at 2.51", "Ni": "1 at 2.35, 1 at 2.52, 1 at 2.69"}}], "the parts' distances from each other": [4.37, 3.88, 2.84], "other atoms far off any site, with that distance": [["Ni", 0.77], ["Si", 0.76], ["Ni", 0.75]]}}], "hops, with energies likewise": [{"hop": 1, "from form": 7, "to form": 4, "moves": ["Ni goes 0.6 Å", "Si goes 0.54 Å"], "saddle, eV": {"r²SCAN": 0.36, "PBEsol": 0.24, "RPBE": 0.24}, "note": "Its highest point is an end."}, {"hop": 2, "from form": 7, "to form": 5, "moves": ["Si goes 0.59 Å", "Ni goes 0.53 Å", "Si goes 0.45 Å, from Si's site to off the sites"], "saddle, eV": {"r²SCAN": 0.37, "PBEsol": 0.24, "RPBE": 0.24}}, {"hop": 3, "from form": 1, "to form": 7, "moves": ["Si goes 1.97 Å, from Ni's site to Si's site", "Ni goes 1.6 Å, from off the sites to Ni's site"], "saddle, eV": {"r²SCAN": 0.4, "PBEsol": 0.39, "RPBE": 0.35}}, {"hop": 4, "from form": 9, "to form": 1, "moves": ["Si goes 2.89 Å, from Si's site to Ni's site"], "saddle, eV": {"r²SCAN": 0.65, "PBEsol": 0.62, "RPBE": 0.52}, "r²SCAN Vineyard prefactor from form 1, THz": 600.0}, {"hop": 5, "from form": 10, "to form": 7, "moves": ["Ni goes 2.25 Å, from off the sites to Ni's site", "Si goes 1.74 Å, from off the sites to Si's site"], "saddle, eV": {"r²SCAN": 0.67, "PBEsol": 0.49, "RPBE": 0.45}}, {"hop": 6, "from form": 5, "to form": 8, "moves": ["Si goes 3.17 Å, from Si's site to off the sites", "Ni goes 1.42 Å, from Ni's site to off the sites", "Si goes 1.3 Å, from Si's site to off the sites", "Ni goes 1.08 Å, from Ni's site to off the sites"], "saddle, eV": {"r²SCAN": 0.74, "PBEsol": 0.72, "RPBE": 0.65}}, {"hop": 7, "from form": 8, "to form": 11, "moves": ["Ni goes 1.48 Å, from off the sites to Ni's site", "Si goes 1.27 Å, from off the sites to Si's site"], "saddle, eV": {"r²SCAN": 0.81, "PBEsol": 0.82, "RPBE": 0.64}}, {"hop": 8, "from form": 11, "to form": 6, "moves": ["Si goes 2.51 Å", "Ni goes 1.04 Å, from Ni's site to off the sites"], "saddle, eV": {"r²SCAN": 0.92, "PBEsol": 0.85, "RPBE": 0.75}}, {"hop": 9, "from form": 7, "to form": 6, "moves": ["Ni goes 1.65 Å, from Ni's site to off the sites", "Si goes 1.05 Å, from Si's site to off the sites", "Ni goes 1.05 Å"], "saddle, eV": {"r²SCAN": 1.02, "PBEsol": 0.96, "RPBE": 0.86}, "r²SCAN Vineyard prefactor from form 1, THz": 28.0}, {"hop": 10, "from form": 4, "to form": 9, "moves": ["Ni goes 2.55 Å, from Ni's site to off the sites", "Si goes 0.64 Å"], "saddle, eV": {"r²SCAN": 1.05, "PBEsol": 0.95, "RPBE": 0.86}, "r²SCAN Vineyard prefactor from form 1, THz": 1500.0}, {"hop": 11, "from form": 7, "to form": 10, "moves": ["Si goes 2.9 Å, from Si's site to Si's site", "Ni goes 1.74 Å, from Ni's site to off the sites", "Si goes 1.43 Å, from Si's site to off the sites", "Ni goes 1.13 Å"], "saddle, eV": {"r²SCAN": 1.12, "PBEsol": 1.14, "RPBE": 0.99}, "r²SCAN Vineyard prefactor from form 1, THz": 44.0}], "directions": {"along [100]": {"the hops in one period of r²SCAN's route, each in some orientation and sense": [9, 8, 7, 6, 2, 9, 8, 7, 6, 2], "limiting hop": {"r²SCAN": 9, "PBEsol": 10, "RPBE": 9}, "migration barrier, eV": {"r²SCAN": 1.02, "PBEsol": 0.95, "RPBE": 0.86, "spread": "0.16 eV, or 16% of their mean size"}, "form 1 isn't on this route, whose barrier from its own lowest form is, in eV": {"r²SCAN": 0.7, "PBEsol": 0.77, "RPBE": 0.69}, "each method's limiting saddle over the plain Si vacancy on (010), eV": {"r²SCAN": 0.78, "PBEsol": 0.95, "RPBE": 0.73}, "log10 of δD, in cm³/s": {"100 °C": {"PBEsol": -30.1}, "300 °C": {"PBEsol": -22.3}, "400 °C": {"PBEsol": -20.2}}, "doubts": ["Some of these results are doubtful; see the notes after them."], "limiting saddle, in r²SCAN": {"moving atoms": [{"element": "Ni", "off the straight line": 0.28, "neighbours": {"Si": "1 at 2.23, 1 at 2.30, 1 at 2.32", "Ni": "1 at 2.45, 1 at 2.52"}, "Bader charge": -0.27}, {"element": "Si", "off the straight line": 0.05, "neighbours": {"Ni": "1 at 2.30, 1 at 2.34, 1 at 2.46, 1 at 2.48", "Si": "1 at 2.48, 1 at 2.69"}, "Bader charge": 0.23}, {"element": "Ni", "off the straight line": 0.08, "neighbours": {"Si": "2 at 2.22, 1 at 2.26", "Ni": "2 at 2.51, 1 at 2.60"}, "Bader charge": -0.36}], "structure": {"elements, in order": "Si48Ni48Si47Ni48", "positions": [[11.1356, -6.0341, 6.5], [3.4692, 3.2491, 6.5], [11.8635, -8.8192, 8.172], [4.1971, 0.464, 8.172], [11.1356, -6.0341, 9.8441], [3.4692, 3.2491, 9.8441], [6.0247, -0.464, 6.5], [8.5801, -2.321, 6.5], [6.7526, -3.2491, 8.172], [9.308, -5.1061, 8.172], [6.0247, -0.464, 9.8441], [8.5801, -2.321, 9.8441], [6.0247, 5.1061, 6.5], [8.5801, 3.2491, 6.5], [6.7526, 2.321, 8.172], [9.308, 0.464, 8.172], [6.0247, 5.1061, 9.8441], [8.5801, 3.2491, 9.8441], [16.2465, -0.464, 6.5], [8.5801, 8.8192, 6.5], [16.9744, -3.2491, 8.172], [9.308, 6.0341, 8.172], [16.2465, -0.464, 9.8441], [8.5801, 8.8192, 9.8441], [11.1356, -0.464, 6.5], [13.6911, -2.321, 6.5], [11.8635, -3.2491, 8.172], [14.419, -5.1061, 8.172], [11.1356, -0.464, 9.8441], [13.6911, -2.321, 9.8441], [11.1356, 5.1061, 6.5], [13.6911, 3.2491, 6.5], [11.8635, 2.321, 8.172], [14.419, 0.464, 8.172], [11.1356, 5.1061, 9.8441], [13.6911, 3.2491, 9.8441], [0.9138, -0.464, 6.5], [3.4692, -2.321, 6.5], [11.8635, 7.8911, 8.172], [14.419, 6.0341, 8.172], [0.9138, -0.464, 9.8441], [3.4692, -2.321, 9.8441], [6.0247, -6.0341, 6.5], [8.5801, -7.8911, 6.5], [16.9744, 2.321, 8.172], [19.5299, 0.464, 8.172], [6.0247, -6.0341, 9.8441], [8.5801, -7.8911, 9.8441], [10.2611, -9.4074, 6.5], [2.5947, 1.0523, 6.5], [12.7381, -6.6224, 8.172], [10.1826, -7.3029, 8.172], [10.2611, -9.4074, 9.8441], [2.5947, 1.0523, 9.8441], [5.1501, -3.8373, 6.5], [7.7056, -4.5178, 6.5], [7.6271, -1.0523, 8.172], [5.0717, -1.7328, 8.172], [5.1501, -3.8373, 9.8441], [7.7056, -4.5178, 9.8441], [5.1501, 1.7328, 6.5], [7.7056, 1.0523, 6.5], [7.6271, 4.5178, 8.172], [5.0717, 3.8373, 8.172], [5.1501, 1.7328, 9.8441], [7.7056, 1.0523, 9.8441], [15.372, -3.8373, 6.5], [7.7056, 6.6224, 6.5], [17.849, -1.0523, 8.172], [15.2935, -1.7328, 8.172], [15.372, -3.8373, 9.8441], [7.7056, 6.6224, 9.8441], [10.2611, -3.8373, 6.5], [12.8165, -4.5178, 6.5], [12.7381, -1.0523, 8.172], [10.1826, -1.7328, 8.172], [10.2611, -3.8373, 9.8441], [12.8165, -4.5178, 9.8441], [10.2611, 1.7328, 6.5], [12.8165, 1.0523, 6.5], [12.7381, 4.5178, 8.172], [10.1826, 3.8373, 8.172], [10.2611, 1.7328, 9.8441], [12.8165, 1.0523, 9.8441], [10.2611, 7.3029, 6.5], [12.8165, 6.6224, 6.5], [2.5162, -1.0523, 8.172], [10.1826, 9.4074, 8.172], [10.2611, 7.3029, 9.8441], [12.8165, 6.6224, 9.8441], [15.372, 1.7328, 6.5], [17.9274, 1.0523, 6.5], [7.6271, -6.6224, 8.172], [15.2935, 3.8373, 8.172], [15.372, 1.7328, 9.8441], [17.9274, 1.0523, 9.8441], [11.9096, -8.7749, 11.5343], [4.1608, 0.4276, 11.4838], [11.3667, -6.1079, 13.3265], [3.4407, 3.2642, 13.265], [4.2669, 0.5058, 14.7622], [6.7577, -3.2752, 11.5389], [9.3281, -5.1001, 11.5462], [6.0192, -0.4352, 13.1303], [8.5985, -2.3188, 13.213], [6.763, -3.0763, 14.7889], [9.3515, -5.3892, 14.6677], [6.7454, 2.3761, 11.4747], [9.3187, 0.4299, 11.4718], [5.7888, 5.1292, 13.4205], [8.5778, 3.1938, 13.1243], [6.8694, 2.1722, 14.7997], [9.3292, 0.487, 14.7981], [16.9861, -3.264, 11.5153], [9.2756, 6.0402, 11.5499], [16.2107, -0.5255, 13.1857], [8.5654, 8.8109, 13.1951], [17.0329, -3.0873, 14.8411], [9.2481, 5.8134, 14.7359], [11.8204, -3.2138, 11.4699], [14.4601, -5.1254, 11.4976], [11.1407, -0.4381, 13.1677], [13.6963, -2.2622, 13.1324], [11.8726, -3.1362, 14.7613], [14.1444, -4.0839, 15.0662], [11.8757, 2.342, 11.4973], [14.4273, 0.4423, 11.49], [11.1422, 5.0845, 13.2043], [13.7003, 3.2134, 13.1714], [11.8779, 2.3124, 14.7934], [14.4651, 0.3609, 14.8032], [11.8489, 7.8589, 11.5491], [14.4133, 6.0484, 11.5373], [0.9429, -0.3466, 13.1832], [3.5061, -2.3488, 13.1916], [11.8388, 8.1165, 14.7055], [14.4191, 5.8446, 14.7889], [16.9476, 2.3409, 11.4859], [19.53, 0.425, 11.4903], [6.0308, -6.0492, 13.2004], [8.5416, -7.9602, 13.1324], [17.0155, 2.2687, 14.7977], [19.5455, 0.5928, 14.7683], [12.7431, -6.593, 11.4775], [10.2032, -7.2686, 11.5524], [10.2676, -9.4012, 13.0328], [2.6638, 1.1069, 13.1313], [13.2654, -6.1737, 14.6538], [10.1518, -7.45, 14.5879], [7.6193, -1.0791, 11.4877], [5.0664, -1.7632, 11.4885], [5.1587, -3.8742, 13.2348], [7.7082, -4.5094, 13.242], [7.5942, -0.9573, 14.6857], [5.0554, -1.6487, 14.6914], [7.5934, 4.5338, 11.5298], [5.0425, 3.8632, 11.5376], [5.1536, 1.7157, 13.0266], [7.7171, 1.0315, 13.0319], [7.5415, 4.3828, 14.6451], [5.0936, 3.5133, 14.7793], [17.8361, -1.0789, 11.4918], [15.2889, -1.7392, 11.4576], [15.3696, -3.8073, 13.0975], [7.6084, 6.6144, 13.274], [17.8306, -0.9616, 14.6858], [15.1957, -1.8533, 14.789], [12.7159, -1.0294, 11.4694], [10.1571, -1.7362, 11.5099], [10.2593, -3.8741, 13.2436], [12.8308, -4.4143, 13.0118], [12.7008, -1.0082, 14.7039], [10.1563, -1.6579, 14.7088], [12.7348, 4.5268, 11.5059], [10.181, 3.8441, 11.4889], [10.2701, 1.7155, 13.0974], [12.8256, 1.053, 13.1321], [12.6914, 4.432, 14.7103], [10.1312, 3.738, 14.6838], [2.5002, -1.0931, 11.5025], [10.1834, 9.3979, 11.5354], [10.2199, 7.266, 13.2435], [12.8033, 6.62, 13.2359], [2.5461, -0.9773, 14.6275], [10.1125, 9.5327, 14.6512], [7.6245, -6.6079, 11.4997], [15.2773, 3.8442, 11.4995], [15.3562, 1.6741, 13.1556], [17.8788, 1.0245, 13.0619], [7.564, -6.7219, 14.6995], [15.278, 3.7507, 14.6986]]}}, "notes_on_the_results": {"doubts": ["Hop 10's Vineyard prefactor from form 1 is 1500 THz, about a hundredfold or more from our hops' median. We haven't tested whether the harmonic approximation holds there, so the rates or diffusion that rest on it, in r²SCAN and RPBE, may be far off."]}}, "across [100]": {"the hops in one period of r²SCAN's route, each in some orientation and sense": [11, 5, 1, 10, 4, 3], "limiting hop": {"r²SCAN": 11, "PBEsol": 11, "RPBE": 11}, "migration barrier, eV": {"r²SCAN": 1.12, "PBEsol": 1.14, "RPBE": 0.99, "spread": "0.15 eV, or 14% of their mean size"}, "each method's limiting saddle over the plain Si vacancy on (010), eV": {"r²SCAN": 0.88, "PBEsol": 1.14, "RPBE": 0.86}, "log10 of δD, in cm³/s": {"100 °C": {"r²SCAN": -32.3, "PBEsol": -33.5, "RPBE": -28.4, "spread": 5.1}, "300 °C": {"r²SCAN": -24.1, "PBEsol": -24.9, "RPBE": -21.6, "spread": 3.3}, "400 °C": {"r²SCAN": -21.8, "RPBE": -19.7}}, "limiting saddle, in r²SCAN": {"moving atoms": [{"element": "Si", "off the straight line": 0.34, "neighbours": {"Ni": "2 at 2.29, 1 at 2.75, 1 at 2.90", "Si": "1 at 2.43"}, "Bader charge": 0.28}, {"element": "Ni", "off the straight line": 0.06, "neighbours": {"Si": "1 at 2.23, 2 at 2.25, 1 at 2.29", "Ni": "1 at 2.54, 1 at 2.61, 1 at 2.76"}, "Bader charge": -0.49}, {"element": "Si", "off the straight line": 0.14, "neighbours": {"Ni": "2 at 2.26, 1 at 2.33, 1 at 2.34", "Si": "1 at 2.53"}, "Bader charge": 0.35}, {"element": "Ni", "off the straight line": 0.04, "neighbours": {"Si": "1 at 2.19, 1 at 2.20, 1 at 2.21", "Ni": "1 at 2.63, 1 at 2.64, 1 at 2.66"}, "Bader charge": -0.47}], "structure": {"elements, in order": "Si48Ni48Si47Ni48", "positions": [[11.1356, -6.0341, 6.5], [3.4692, 3.2491, 6.5], [11.8635, -8.8192, 8.172], [4.1971, 0.464, 8.172], [11.1356, -6.0341, 9.8441], [3.4692, 3.2491, 9.8441], [6.0247, -0.464, 6.5], [8.5801, -2.321, 6.5], [6.7526, -3.2491, 8.172], [9.308, -5.1061, 8.172], [6.0247, -0.464, 9.8441], [8.5801, -2.321, 9.8441], [6.0247, 5.1061, 6.5], [8.5801, 3.2491, 6.5], [6.7526, 2.321, 8.172], [9.308, 0.464, 8.172], [6.0247, 5.1061, 9.8441], [8.5801, 3.2491, 9.8441], [16.2465, -0.464, 6.5], [8.5801, 8.8192, 6.5], [16.9744, -3.2491, 8.172], [9.308, 6.0341, 8.172], [16.2465, -0.464, 9.8441], [8.5801, 8.8192, 9.8441], [11.1356, -0.464, 6.5], [13.6911, -2.321, 6.5], [11.8635, -3.2491, 8.172], [14.419, -5.1061, 8.172], [11.1356, -0.464, 9.8441], [13.6911, -2.321, 9.8441], [11.1356, 5.1061, 6.5], [13.6911, 3.2491, 6.5], [11.8635, 2.321, 8.172], [14.419, 0.464, 8.172], [11.1356, 5.1061, 9.8441], [13.6911, 3.2491, 9.8441], [0.9138, -0.464, 6.5], [3.4692, -2.321, 6.5], [11.8635, 7.8911, 8.172], [14.419, 6.0341, 8.172], [0.9138, -0.464, 9.8441], [3.4692, -2.321, 9.8441], [6.0247, -6.0341, 6.5], [8.5801, -7.8911, 6.5], [16.9744, 2.321, 8.172], [19.5299, 0.464, 8.172], [6.0247, -6.0341, 9.8441], [8.5801, -7.8911, 9.8441], [10.2611, -9.4074, 6.5], [2.5947, 1.0523, 6.5], [12.7381, -6.6224, 8.172], [10.1826, -7.3029, 8.172], [10.2611, -9.4074, 9.8441], [2.5947, 1.0523, 9.8441], [5.1501, -3.8373, 6.5], [7.7056, -4.5178, 6.5], [7.6271, -1.0523, 8.172], [5.0717, -1.7328, 8.172], [5.1501, -3.8373, 9.8441], [7.7056, -4.5178, 9.8441], [5.1501, 1.7328, 6.5], [7.7056, 1.0523, 6.5], [7.6271, 4.5178, 8.172], [5.0717, 3.8373, 8.172], [5.1501, 1.7328, 9.8441], [7.7056, 1.0523, 9.8441], [15.372, -3.8373, 6.5], [7.7056, 6.6224, 6.5], [17.849, -1.0523, 8.172], [15.2935, -1.7328, 8.172], [15.372, -3.8373, 9.8441], [7.7056, 6.6224, 9.8441], [10.2611, -3.8373, 6.5], [12.8165, -4.5178, 6.5], [12.7381, -1.0523, 8.172], [10.1826, -1.7328, 8.172], [10.2611, -3.8373, 9.8441], [12.8165, -4.5178, 9.8441], [10.2611, 1.7328, 6.5], [12.8165, 1.0523, 6.5], [12.7381, 4.5178, 8.172], [10.1826, 3.8373, 8.172], [10.2611, 1.7328, 9.8441], [12.8165, 1.0523, 9.8441], [10.2611, 7.3029, 6.5], [12.8165, 6.6224, 6.5], [2.5162, -1.0523, 8.172], [10.1826, 9.4074, 8.172], [10.2611, 7.3029, 9.8441], [12.8165, 6.6224, 9.8441], [15.372, 1.7328, 6.5], [17.9274, 1.0523, 6.5], [7.6271, -6.6224, 8.172], [15.2935, 3.8373, 8.172], [15.372, 1.7328, 9.8441], [17.9274, 1.0523, 9.8441], [11.9131, -8.77, 11.496], [4.1729, 0.4575, 11.5164], [11.222, -6.1066, 13.2047], [3.3477, 3.2426, 13.2626], [4.1834, 0.4128, 14.7483], [6.7428, -3.2875, 11.5629], [9.3153, -5.0975, 11.5455], [6.0178, -0.4163, 13.1707], [8.6158, -2.3679, 13.2176], [6.7469, -3.0935, 14.7694], [9.33, -5.4912, 14.7261], [6.7325, 2.3521, 11.5166], [9.2963, 0.4382, 11.4987], [6.0445, 5.172, 13.2061], [8.5874, 3.2342, 13.1626], [6.7339, 2.3986, 14.7379], [9.3463, 0.4216, 14.7691], [16.9819, -3.252, 11.5371], [9.2937, 6.0719, 11.5506], [16.2428, -0.4202, 13.153], [8.6316, 8.9236, 13.2467], [16.9901, -2.9451, 14.7704], [9.3241, 5.8786, 14.7861], [11.8369, -3.2592, 11.524], [14.4288, -5.0726, 11.541], [11.1405, -0.4496, 13.1554], [13.6928, -2.2832, 13.1948], [11.9243, -3.096, 14.7959], [14.421, -5.1606, 14.8127], [11.8539, 2.3544, 11.4856], [14.4081, 0.4189, 11.4708], [11.1482, 5.1141, 13.2069], [13.677, 3.2229, 13.1368], [11.8921, 2.2902, 14.7917], [14.462, 0.563, 14.795], [11.8648, 7.8556, 11.5437], [14.4071, 6.0556, 11.5425], [0.9268, -0.4424, 13.039], [3.4498, -2.3081, 13.224], [11.8169, 8.1142, 14.781], [14.4242, 5.7909, 14.7814], [16.9848, 2.3629, 11.4835], [19.5251, 0.4139, 11.4597], [6.0312, -6.0853, 13.2182], [8.5832, -7.9846, 13.1483], [16.9858, 2.1013, 14.809], [20.681, 0.7483, 15.0427], [12.7479, -6.5906, 11.4775], [10.1853, -7.2868, 11.493], [10.3037, -9.4259, 12.9757], [2.6053, 1.0843, 13.1262], [12.7214, -6.5597, 14.7701], [10.2476, -7.5357, 14.6158], [7.6173, -1.0825, 11.5233], [5.0688, -1.7422, 11.5188], [5.1239, -3.8856, 13.2588], [7.7057, -4.5506, 13.2619], [7.6079, -1.01, 14.6663], [5.0224, -1.6799, 14.6872], [7.6212, 4.5433, 11.5046], [5.0508, 3.8745, 11.5491], [5.1002, 1.7529, 13.1543], [7.7028, 1.0722, 13.1421], [7.5935, 4.4864, 14.6937], [5.0222, 3.8556, 14.6554], [17.8373, -1.072, 11.4923], [15.2841, -1.7478, 11.4957], [15.3725, -3.798, 13.2287], [7.7039, 6.7105, 13.2647], [17.8502, -0.8619, 14.6992], [15.2264, -1.5977, 14.7171], [12.7145, -1.0622, 11.4838], [10.1633, -1.7519, 11.5008], [10.2637, -3.9241, 13.2791], [12.8092, -4.4642, 13.1659], [12.7294, -0.9527, 14.7018], [10.1764, -1.691, 14.7028], [12.7232, 4.5431, 11.4954], [10.1698, 3.8643, 11.5018], [10.2601, 1.7198, 13.1134], [12.8052, 1.0609, 13.0878], [12.6914, 4.4155, 14.7104], [10.1706, 3.7767, 14.688], [2.521, -1.0845, 11.4726], [10.178, 9.3659, 11.4655], [10.242, 7.3191, 13.2443], [12.7994, 6.6475, 13.2653], [2.4074, -0.9172, 14.7224], [10.1603, 9.6373, 14.7375], [7.6249, -6.6087, 11.5098], [15.2784, 3.8566, 11.4826], [15.3543, 1.7331, 13.0289], [17.9468, 1.0379, 13.0258], [7.543, -6.8289, 14.7089], [15.2712, 3.6652, 14.6918]]}}}}, "for reference, copper's vacancy on (111), calculated alike": {"migration barrier, eV": {"r²SCAN": 0.74, "PBEsol": 0.75, "RPBE": 0.63}}, "doubts": ["No wider cell was run, for its cost.", "Some of these results are doubtful; see the notes after them."], "notes_on_the_results": {"doubts": ["Its lowest form, or one on its route, disturbs atoms half a cell apart, and so feels its own image. A larger cell could change its energies by more than in our tests. ", "In r²SCAN the Ni adatom on (010) forms for under 0.15 eV, so in equilibrium this face wouldn't stay as it was cut.", "In r²SCAN the Si adatom on (010) forms for under 0.15 eV, so in equilibrium this face wouldn't stay as it was cut."]}, "run_times": ["r²SCAN relaxation of the crystal, and its stresses in each functional, in the DFT code (8 atoms): 118 s on 16 vCPUs (AMD EPYC).", "r²SCAN relaxation of the clean face in the DFT code (24 atoms): 18 s on 16 vCPUs (AMD EPYC).", "r²SCAN relaxation (96 atoms): 87 s on 16 vCPUs (Intel Xeon 6975P-C).", "r²SCAN single point, with a search for lower electronic states, in the DFT code, 27 runs (95 to 192 atoms): 27 to 48 s each on one H100.", "PBEsol single point, with a search for lower electronic states, in the DFT code, 2 runs (95 to 96 atoms): 190 to 238 s each on 16 vCPUs (Intel Xeon, Intel Xeon 6975P-C).", "RPBE single point, with a search for lower electronic states, in the DFT code, 5 runs (95 to 96 atoms): 262 to 314 s each on 16 vCPUs (AMD EPYC, AMD EPYC 9755, Intel Xeon).", "r²SCAN vibrations in the DFT code (96 atoms): 2,272 s on 16 vCPUs (AMD EPYC).", "search for forms and paths on a learned potential, 2 runs (95 to 191 atoms): 976 to 8,439 s each on 16 vCPUs (AMD EPYC).", "r²SCAN single points on proposed structures in the DFT code, 20 runs (95 to 191 atoms): 11 to 30 s each on one H100.", "r²SCAN relaxation, 50 runs (95 to 192 atoms): 11 to 34 s each on one H100.", "r²SCAN climbing-image elastic band in the DFT code, 4 runs (95 atoms): 887 to 2,038 s each on 16 vCPUs (AMD EPYC, Intel Xeon, Intel Xeon 6975P-C).", "r²SCAN single point, with a search for lower electronic states, in the DFT code, 3 runs (95 atoms): 593 to 931 s each on 16 vCPUs (Intel Xeon 6975P-C, Intel Xeon Platinum 8488C).", "PBEsol single point, with a search for lower electronic states, in the DFT code, 28 runs (95 to 192 atoms): 15 to 21 s each on one H100.", "RPBE single point, with a search for lower electronic states, in the DFT code, 25 runs (95 to 192 atoms): 16 to 27 s each on one H100.", "r²SCAN vibrations, for some of the atoms, in the DFT code, 31 runs (95 to 191 atoms): 201 to 433 s each on one H100.", "r²SCAN vibrations, for some of the atoms, in the DFT code, 2 runs (95 atoms): 6,016 to 12,117 s each on 16 vCPUs (AMD EPYC, Intel Xeon 6975P-C).", "search for forms and paths on a learned potential, 2 runs (95 atoms): 1,485 to 2,670 s each on 32 vCPUs (AMD EPYC, Intel Xeon).", "r²SCAN climbing-image elastic band in the DFT code, 32 runs (95 to 191 atoms): 34 to 149 s each on one H100.", "r²SCAN vibrations in the DFT code (192 atoms): 163 s on one H100."]}